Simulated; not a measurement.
{"film": "amorphous InGaZnO₄", "defect": "an oxygen vacancy", "method": "Plane-wave PAW DFT in VASP 6.6.1, with the potentials In_d, Ga_d_GW, Zn, O and H, at 450 eV, in a periodic amorphous cell of about 72 metal atoms, made self-consistent at the one k-point (¼, ¼, ¼). Each run begins with a rough one in PBEsol, which in a charged cell gives a BRMIX warning, as it starts from neutral atoms. Every run is a single point at a structure that r²SCAN relaxed in our DFT code, in a cell that a learned potential had quenched. A defect's structure is a minimum from a search about one site. It needn't be the lowest there, nor its charge the stable one. The cell has one defect for about 100 O, and a uniform background cancels any charge. Its O are matched to the perfect film's by the least movement, which also names any vacant site, and a distance from the defect is from the nearest of that site and its H. r²SCAN and LAK are meta-GGAs, and HSE06 is a screened hybrid. A shift is a core electron's binding energy, as XPS sees it, less its element's mean in the perfect cell. An initial-state shift has no hole, and is that of the depth of r²SCAN's 1s level, for the metals too. A shift with the hole comes from the cost in total energy of taking an electron from one atom's O 1s, In 3d, Ga 2p or Zn 2p shell and out of the cell, while the valence electrons relax, without spin, and the atoms and the other core electrons are held. That cost less the 1s level's depth is set against its mean over eight O, or two atoms of that metal, drawn at random from the perfect cell, and the difference is added to the initial-state shift. A defect's cell is aligned with the perfect one on the levels of the half of the atoms that lie furthest from the defect. The atoms described are any hydroxyl's O, the nearest metal to any H on metal and, where electrons are trapped, the nearby metal or pair of metals whose spheres gain most s electrons in r²SCAN. Beside an H, those must also match the metals that hold the electrons in our DFT code. If that leaves no O or no metal, the most changed one is added, which is that within 4 Å whose 1s level the defect moves most, up or down. In, Ga and Zn count as bonded to O within 2.65, 2.35 and 2.5 Å, and to H within 2.45, 2.2 and 2.25, and H to O within 1.3.", "film's_making": "The film is modelled by 8 cubic, periodic and stoichiometric cells of 168 atoms, with no surface and no hydrogen of their own. A learned potential cooled each from a melt, at 10 K/ps from 1,900 to 700 K, at no pressure. r²SCAN relaxed the cells to zero pressure, though a cube keeps a shear stress of about 1 GPa, and aged them: it put a vacancy (neutral, and +2) or a proton at each O, or a hydride beside each metal atom, relaxed, undid that and relaxed again, and kept any form that was over 0.04 eV lower with no O–O or metal–metal bond. A wider search can still find lower ones. A sputtered or ALD film isn't made so, and its structure may differ.", "known_errors": "An initial-state shift can have the wrong sign beside a defect: in our first 450 or so defects, r²SCAN's hole added 0.4 to 1.0 eV at a hydroxyl, and took 0.3 to 1.0 eV from a metal with trapped electrons, 0.2 ± 0.1 from a hydride's metal and 0.1 ± 0.2 from an O beside a vacancy. Beside a charged defect that was alone, with no free carriers, the shifts would be roughly 0.2 eV higher for each positive charge and lower for each negative one, which can be 100% of them, and that isn't added. The few drawn atoms leave the zero of the shifts with a hole unsure by about 0.04 eV, or 8% of a shift of 0.5 eV. In five defects' cells, a cutoff of 600 eV or four k-points moved r²SCAN's shifts by at most 0.01 eV, or 2% of their mean size. Between gases, such shifts were within about 5% of those of PySCF with all electrons, though each metal had only two or three gases. No larger cell was tried, and no second code has repeated a film.", "lab_check": "Against hydroxyls' measured O 1s shifts in eight crystalline hydroxides and oxyhydroxides, r²SCAN's were 14% (0.16 eV) off on average, mostly too small, which passes our bar of 25%. LAK's and HSE06's were 12% off. In amorphous InGaZnO₄, ZnGa₂O₄ and ZnAl₂O₄, seven separations of O 1s from a metal's line, less the same in that metal's own oxide, were 92% (0.23 eV) off in r²SCAN, which misses that bar, though the sources themselves scatter by 0.1 to 0.3 eV. The shifts of metal–metal bonds in GaSe and InSe had the right sign and were 33% too small, but are too few for a test. No shift at a vacancy or a hydride was checked.", "series": "XPS shifts: oxygen vacancies in amorphous InGaZnO₄", "cell": {"name": "cell 3, site 109", "atoms_with_no_defect": "In24 Ga24 Zn24 O96", "side_Å": 12.92, "film's_density_g/cm³": 5.84}, "charge": "+2", "metals_about_the_vacant_site_in_the_perfect_film": "InZn3", "atoms_within_4_Å_of_the_defect_or_described_below,_by_their_numbers_in_this_cell,_xyz_in_Å": "the vacant site: 0.00 0.00 0.00; O 81: -1.39 -1.23 0.83; Zn 69: -1.11 -0.83 -1.70; In 21: -0.72 2.07 -0.22; O 88: 2.09 -0.98 0.19; Zn 70: 2.01 0.74 1.06; Zn 50: -0.27 -0.81 2.30; O 156: 0.38 1.67 -2.05; O 143: -2.07 0.81 -1.57; O 145: 0.96 2.43 1.00; O 124: -2.02 1.68 1.40; O 151: 1.23 0.15 2.77; Zn 63: -2.93 -0.13 1.45; Ga 37: 1.85 -2.76 0.58; O 97: -1.52 -2.70 -1.72; O 137: 3.28 1.02 -1.24; In 16: -1.45 -3.35 0.35; O 76: -0.37 -0.75 -3.62; O 73: 0.53 -3.70 -0.24; Ga 39: 2.16 1.77 -2.51", "atoms": [{"line": "O 1s of atom 81", "is": "the most changed O within 4 Å", "neighbours_(and_how_many_O_each_metal_has)": "Zn at 1.90 Å (3 O), Zn at 2.00 Å (4 O), In at 2.17 Å (5 O)", "from_the_defect_Å": 2.03, "in_the_perfect_film": "Zn at 1.90 Å (4 O), Zn at 1.93 Å (5 O), In at 2.05 Å (5 O)", "moved_from_there_Å": 0.95, "initial-state_shift_in_r²SCAN_eV": 0.54, "of_which_the_change_from_the_perfect_film_eV": 1.21, "shift_with_the_hole_eV": {"r²SCAN": 0.26, "LAK": 0.28, "HSE06": 0.24}}, {"line": "Zn 2p of atom 69", "is": "the most changed metal within 4 Å", "neighbours": "O at 1.91, 1.91 and 2.06 Å; nearest metal Ga at 3.05 Å", "from_the_defect_Å": 2.19, "in_the_perfect_film": "O at 1.90, 1.96, 2.01 and 2.05 Å; nearest metal In at 2.96 Å", "moved_from_there_Å": 0.31, "initial-state_shift_in_r²SCAN_eV": 1.2, "of_which_the_change_from_the_perfect_film_eV": 1.15, "shift_with_the_hole_eV": {"r²SCAN": 1.21, "LAK": 1.29, "HSE06": 1.28}}], "other_atoms_within_4_Å": {"columns": "the atom (and its neighbours), its distance from the defect in Å, its initial-state shift in r²SCAN, and the change in that from the perfect film, in eV", "rows": ["In 21 (5 O, was 6 O) 2.20 0.19 0.70", "O 88 (InGaZn, was InGaZn2) 2.31 -0.07 0.07", "Zn 70 (4 O, was 5 O) 2.39 -0.12 0.42", "Zn 50 (3 O, was 5 O) 2.45 0.79 0.93", "O 156 (In2Ga) 2.67 0.27 0.41", "O 143 (In2GaZn) 2.72 0.77 0.70", "O 145 (InGaZn) 2.80 -0.03 0.66", "O 124 (InGaZn, was InGaZn2) 2.98 0.00 0.18", "O 151 (GaZn2) 3.04 -0.14 0.58", "Zn 63 (4 O) 3.27 -0.08 0.13", "Ga 37 (4 O) 3.37 0.08 0.13", "O 97 (InGaZn2) 3.55 0.78 0.24", "O 137 (InGa2, was InGa2Zn) 3.65 0.32 0.01", "In 16 (5 O) 3.66 0.23 0.28", "O 76 (In2GaZn) 3.72 0.56 0.16", "O 73 (InGaZn) 3.74 -0.04 0.21", "Ga 39 (4 O) 3.75 -0.29 -0.25"]}, "initial-state_shifts_in_r²SCAN_of_the_cell's_95_O": {"mean_change_from_the_perfect_film_of_the_11_within_4_Å_eV": 0.4, "greatest_eV": {"here": 1.29, "at_the_same_sites_in_the_perfect_film": 1.0}, "number_over_+0.8_eV": {"here": 4, "at_the_same_sites_in_the_perfect_film": 2}}, "rough_addition_to_the_shifts_beside_the_defect_if_it_were_alone,_with_no_background_or_free_carriers,_as_a_point_charge_in_the_film's_calculated_static_permittivity_eV": 0.4, "mean_seconds_for_one_hole_on_16_vCPUs,_with_the_last_two_starting_from_r²SCAN's_orbitals": {"the start in PBEsol": 302, "r²SCAN": 464, "LAK": 504, "HSE06": 2915}, "run_times": ["r²SCAN ground state, with core levels and field gradients, in VASP, 2 runs (167 to 168 atoms): 440 to 464 s each on 16 vCPUs (AMD EPYC, Intel Xeon).", "single points with a core hole in r²SCAN, then LAK, then HSE06, in VASP, 2 runs (167 atoms): 3,586 to 4,790 s each on 16 vCPUs (AMD EPYC).", "LAK ground state, with core levels and field gradients, in VASP (167 atoms): 664 s on 16 vCPUs (Intel Xeon).", "HSE06 ground state, with core levels and field gradients, in VASP (167 atoms): 4,034 s on 16 vCPUs (Intel Xeon)."]}